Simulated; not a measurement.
{"formula": "CsKSiO3", "space_group": "P-1", "property": "effective masses", "method": {"name": "r²SCAN without spin–orbit coupling or phonons, as the bare bands' conductivity masses, averaged over each edge's carriers at 300 K", "program": "The DFT code and BoltzTraP2 26.3.1", "known_error": "We have no test on bands as narrow as its holes', whose masses depend strongly on the functional, and whose real carriers often hop as small polarons, while in our tests the electrons' masses of 12 semiconductors were 8% off HSE06's."}, "notes": ["A carrier's mass is the harmonic mean over directions.", "The distance to the next band is the least at one k-point, among the states within 0.1 eV of the edge.", "Coordinates of k are in the reciprocal axes of the conventional cell.", "The remaining notes are on the crystal's structure and ground state.", "The gap in r²SCAN is typically 20 to 30% too narrow, by our tests."], "values": {"electron_mass_mₑ": 0.44, "electron_masses_by_direction_mₑ": {"at 3° from [101]": 0.42, "at 13° from [10−1]": 0.44, "at 9° from the normal to the ac plane": 0.46}, "electron_density_of_states_mass_mₑ": 0.44, "effective_density_of_conduction_states_at_300_K_per_cm3": 7.2e+18, "conduction_bottom_at": "Γ", "distance_to_the_next_conduction_band_eV": 1.54, "hole_mass_mₑ": 8.9, "hole_masses_by_direction_mₑ": {"at 13° from [01−1]": 5.0, "at 17° from [1−1−1]": 11, "at 14° from [101]": 22}, "hole_density_of_states_mass_mₑ": 9.9, "effective_density_of_valence_states_at_300_K_per_cm3": 7.8e+20, "valence_top_at": "zone-boundary point k = (0, 0.5, 0)", "distance_to_the_next_valence_band_eV": 0.12}, "structure": {"cell": {"a": 6.174, "b": 6.412, "c": 6.847, "alpha": 78.12, "beta": 69.4, "gamma": 62.77}, "sites": [["Cs", "2i", 0.2017, 0.4059, 0.2069], ["K", "2i", 0.4489, 0.7827, 0.3474], ["Si", "2i", 0.1285, 0.9387, 0.8202], ["O", "2i", 0.1678, 0.1236, 0.6326], ["O", "2i", 0.186, 0.9776, 0.0355], ["O", "2i", 0.2686, 0.6698, 0.7629]], "relaxed_in": "r²SCAN", "starting_structure": "a calculated one from the Open Quantum Materials Database"}, "ground_state": {"method": "r²SCAN", "program": "dft", "energy_above_hull_meV_per_atom": 28, "magnetic_order": "none"}, "run_times": {"this_property": ["r²SCAN single point with band energies, 5 runs (12 atoms, 48 k-points): from 11 s (bands at 320 k-points) to 13 s (bands at 220 k-points) on 16 vCPUs (Intel Xeon), summing to 61 s.", "r²SCAN single point with band energies (12 atoms, 48 k-points, bands at 1 k-point): 12 s on 4 vCPUs (Intel Xeon).", "BoltzTraP2, band interpolation and Boltzmann transport (12 atoms, 4 bands, 616 irreducible k-points): 5 s on 4 vCPUs (AMD EPYC).", "Together these used 17 vCPU-minutes."]}}